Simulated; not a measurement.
{"formula": "CaGeO3", "space_group": "I4_1/a", "property": "band gap under pressure", "method": {"name": "r²SCAN, from cells of slightly less and more volume with the shape and atoms relaxed, at 0 K", "program": "dft", "known_error": "In our tests of r²SCAN on nine mostly stiff crystals without moments, the gap's dE/d ln V was on average 1.0 eV from the measured one and its dE/dP 7 meV per GPa, though a soft crystal's error per GPa can be many times that."}, "notes": ["The remaining notes are on the crystal's structure and ground state.", "The measured crystal that matches it was made under high pressure, and may be only metastable at normal pressure.", "The gap in r²SCAN is typically 20 to 30% too narrow, by our tests."], "structure": {"origin_choice": 2, "cell": {"a": 12.519, "c": 12.363}, "sites": [["Ca", "8c", 0, 0, 0], ["Ca", "8e", 0, 0.25, 0.373], ["Ca", "16f", 0.1244, 0.0034, 0.2473], ["Ge", "4a", 0, 0.25, 0.125], ["Ge", "4b", 0, 0.25, 0.625], ["Ge", "8d", 0, 0, 0.5], ["Ge", "16f", 0.1266, 0.0148, 0.7429], ["O", "16f", 0.0305, 0.0666, 0.8292], ["O", "16f", 0.0406, 0.1468, 0.5346], ["O", "16f", 0.0423, 0.4569, 0.3606], ["O", "16f", 0.0677, 0.3332, 0.0331], ["O", "16f", 0.1391, 0.4739, 0.5563], ["O", "16f", 0.1717, 0.0384, 0.0503]], "relaxed_in": "r²SCAN", "starting_structure": "a measured one from the Crystallography Open Database"}, "values": {"gap_slope_with_pressure_meV_per_GPa": 45.4, "gap_slope_with_log_volume_eV": -5.85, "least_direct_gap_slope_with_log_volume_eV": -5.94, "hydrostatic_bulk_modulus_GPa": 129}, "measured": ["Measured: bulk modulus 124 GPa (garnet)."], "ground_state": {"method": "r²SCAN", "program": "dft", "energy_above_hull_meV_per_atom": 0, "band_gap_eV": 3.43, "magnetic_order": "none"}, "notes_on_the_results": {"notes": ["With 2% less and more volume (steps of 0.02 in ln V), and the shape and atoms relaxed, the pressure changes by +2.70 and −2.45 GPa, which is a bulk modulus of 129 GPa. Each 1% of volume changes a by 0.34% and c by 0.33%.", "The r²SCAN gap changes by +118 meV when squeezed and by −116 meV when stretched, so dE/d ln V is −5.85 eV and dE/dP is 45.4 meV per GPa.", "The least direct gap changes by +119 meV when squeezed and by −118 meV when stretched, so its dE/d ln V is −5.94 eV and its dE/dP is 46.1 meV per GPa."]}, "run_times": {"this_property": ["r²SCAN relaxation in a fixed cell, 5 runs (80 atoms, 45 k-points): from 39 s (3 steps) to 68 s (5 steps) on 16 vCPUs (AMD EPYC), summing to 4.3 min.", "r²SCAN single point with band energies, 3 runs (80 atoms, 16 k-points, bands at 32 k-points): 41 to 58 s each on 16 vCPUs (AMD EPYC), summing to 2.5 min.", "Together these used 1.8 vCPU-hours."]}}